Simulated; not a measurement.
{"formula": "Ge2ON2", "space_group": "Cc", "property": "refractive index and optical absorption", "method": {"name": "r²SCAN by independent particles, moved to HSE06's gap, without excitons, local fields, phonons or spin–orbit coupling", "program": "dft", "known_error": "In our tests on 54 crystals with direct gaps over 1.2 eV, it missed the refractive index measured below the gap by 3% on average, while Abbe numbers were about a quarter too high, and absorption near the edge was often only half the measured."}, "notes": ["The remaining notes are on the crystal's structure and ground state.", "The gap in r²SCAN is typically 20 to 30% too narrow, by our tests."], "caution": "The crystal's structure or ground state is in some doubt; see the notes after the results.", "values": {"refractive_index_at_long_wavelengths": 1.96, "electronic_permittivity": 3.83, "refractive_index_at_589_nm": 2.0, "refractive_index_at_589_nm_by_polarisation": {"nearly perpendicular to the bc plane": 1.95, "along b": 2.0, "at 7° from c": 2.04}, "birefringence_at_long_wavelengths": 0.082, "birefringence_at_589_nm": 0.087, "abbe_number": 36, "onset_of_direct_absorption_at_1_per_μm_eV": 4.48, "onset_above_band_gap_eV": 0.4, "onset_of_direct_absorption_at_10_per_μm_eV": 5.35, "direct_absorption_at_589_nm_per_μm": 0, "efficiency_of_an_ideal_solar_cell_0.5_μm_thick_by_direct_absorption_percent": 0.0}, "measured": ["Measured on Ge2N2O (phase not stated): refractive index 1.8 (film, GeO2 layer nitrided by long ammonia anneal)."], "structure": {"cell": {"a": 5.35, "b": 9.717, "c": 5.313, "beta": 108.59}, "sites": [["Ge", "4a", 0, 0.0834, 0], ["Ge", "4a", 0.009, 0.2428, 0.5045], ["O", "4a", 0.1577, 0.3762, 0.379], ["N", "4a", 0.0721, 0.0784, 0.3601], ["N", "4a", 0.1512, 0.2243, 0.8689]], "relaxed_in": "r²SCAN", "starting_structure": "a calculated one from the Alexandria database"}, "ground_state": {"method": "r²SCAN", "program": "dft", "energy_above_hull_meV_per_atom": 73, "magnetic_order": "none"}, "notes_on_the_results": {"notes": ["Every transition is moved up by 1.08 eV, which makes the least direct gap 4.29 eV, as in HSE06. The band gap in HSE06 is 4.07 eV, and without phonons nothing is absorbed between the two.", "The transition across r²SCAN's least direct gap, at Γ, is weak: its Kane energy 2|p|²/m is 0.25 eV, as a mean over polarisations. The first transition at that point whose mean Kane energy is 1 eV or more lies 0.14 eV higher.", "Some polarisation reaches 1 per μm at 4.44 eV, and at 4.65 eV all of them do, a spread of 0.20 eV. The first polarisation lies perpendicular to the ab plane and the last along a, 89° apart.", "The onsets share the error of HSE06's gap. In our tests on crystals other than halides to which it gave 4 to 6 eV, HSE06 missed 14 measured band gaps by 0.4 eV on average, nearly always too narrow, and 28 edges of absorption by as much, either way.", "The remaining notes are on the crystal's structure and ground state.", "Another structure of this formula, a measured one (COD 1001224) in space group Cmc2_1, lies 69 meV per atom below the crystal."]}, "run_times": {"this_property": ["HSE06 single point with band energies (10 atoms, 36 k-points, bands at 3 k-points): 8 s on 16 vCPUs (AMD EPYC).", "r²SCAN single point with independent-particle optics (10 atoms, 135 k-points, 74 bands, k·p interpolation between the k-points): 59 s on 4 vCPUs (Intel Xeon).", "r²SCAN single point with independent-particle optics (10 atoms, 135 k-points, 1 k-point for the optics, 16 empty bands): 26 s on 4 vCPUs (Intel Xeon).", "Together these used 7.8 vCPU-minutes."]}}